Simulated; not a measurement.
{"formula": "Ca2AuO2Cl", "space_group": "R-3m", "property": "relaxed structure and formation energy", "method": {"name": "r²SCAN", "program": "dft", "known_error": "On oxides and halides in our tests, it missed measured formation enthalpies by 0.07 eV per atom and volumes by 1% on average. Its competing phases and elements may have used any of our builds. Put on one zero, their energies agreed within 0.13 meV per atom in nine of ten, but about one magnetic run in fifty ended in another state."}, "notes": ["A learned potential took the relaxation's first steps, and DFT finished it. No distortion of lower symmetry was looked for, except any that an order of spins or orbitals brings, so the crystal may be unstable against one.", "The values with spin–orbit coupling rest on a further run, with no atom moved. All the others leave it out.", "The hull is built from a list of measured and predicted phases of these elements, in the same method. Most of those were relaxed by a learned potential and then loosely by DFT, which in a few left the potential's cell as it was.", "In our tests the cohesive energies of 22 transition metals missed by 0.4 eV per atom on average, and a compound carries its elements' errors in proportion.", "The formation energy is relative to fcc Ca, fcc Au, O₂ molecules and Cl₂ molecules.", "Our list of phases has no other structure of this formula, so none was compared.", "In our tests on compounds of Rh, Ir, Pd, Pt or Au with oxygen or a halogen, the gap in r²SCAN was typically 30 to 50% narrower than HSE06's, which may itself be too wide.", "With spin–orbit coupling a gap in r²SCAN is usually too narrow, so it needn't be nearer the real one than the gap without."], "structure": {"cell": {"a": 3.757, "c": 27.787}, "sites": [["Ca", "6c", 0, 0, 0.2404], ["Au", "3a", 0, 0, 0], ["O", "6c", 0, 0, 0.0725], ["Cl", "3b", 0, 0, 0.5]], "relaxed_in": "r²SCAN", "before_relaxation": {"source": "a calculated one, made by putting other elements into a structure from the Materials Project or the Crystallography Open Database and relaxing it with the learned potential PET-OMat", "space_group": "R-3m", "cell": {"a": 3.795, "c": 28.134}, "sites": [["Ca", "6c", 0, 0, 0.2407], ["Au", "3a", 0, 0, 0], ["O", "6c", 0, 0, 0.0723], ["Cl", "3b", 0, 0, 0.5]]}}, "values": {"formation_energy_eV_per_atom": -2.363, "energy_above_hull_meV_per_atom": 0, "cohesive_energy_eV_per_atom": 4.79, "band_gap_eV": 3.33, "gap_is_direct": true, "least_direct_gap_eV": 3.33, "density_g_per_cm3": 5.05, "volume_Å3_per_atom": 18.87, "magnetic_order": "none", "formation_energy_with_spin_orbit_eV_per_atom": -2.36, "band_gap_with_spin_orbit_eV": 3.06, "least_direct_gap_with_spin_orbit_eV": 3.06, "dimensions_of_bonding": 3, "is_polar": false, "nearest_neighbours_Å": {"Au–O": 2.01, "Ca–O": 2.24, "Ca–Cl": 2.98}, "neighbours": {"Ca": "3 O at 2.24 Å and 3 Cl at 2.98 Å [CaO₃Cl₃ octahedron, angles 78 to 114°]", "Au": "2 O at 2.01 Å (180° apart)", "O": "1 Au at 2.01 Å and 3 Ca at 2.24 Å", "Cl": "6 Ca at 2.98 Å"}, "shortest_distances_of_other_pairs_Å": {"Ca–Au": 3.37, "Ca–Ca": 3.76, "Au–Au": 3.76}, "lowest_mixture_of_other_formulas": [{"formula": "CaO", "space_group": "Fm-3m", "share_of_atoms": 0.389, "formation_energy_eV_per_atom": -3.219, "structure_is_from": "the Materials Project"}, {"formula": "Ca4OCl6", "space_group": "P6_3mc", "share_of_atoms": 0.306, "formation_energy_eV_per_atom": -2.849, "structure_is_from": "the Materials Project"}, {"formula": "CaAu2O4", "space_group": "I4_1/a", "share_of_atoms": 0.194, "formation_energy_eV_per_atom": -1.237, "structure_is_from": "the Materials Project"}, {"formula": "Au", "share_of_atoms": 0.111}], "energy_above_that_mixture_meV_per_atom": 0}, "notes_on_the_results": {"notes": ["Through its 3 O and 3 Cl, Ca shares edges with 9 Ca, and corners with 3 Ca (Ca–Cl–Ca 180°). That count leaves out Au.", "No moments survive from a start with parallel spins.", "The band gap is direct, at the zone-boundary point k = (0.5, 0, 0.5). Here k is in the reciprocal axes of the conventional cell."]}, "run_times": {"relaxation_and_ground_state": ["r²SCAN single point, 3 runs (6 atoms): from 5 s (100 k-points, spin-polarised) to 6 s (64 k-points) on 4 vCPUs, summing to 17 s.", "r²SCAN relaxation (6 atoms, 100 k-points, 5 steps): 6 s on 4 vCPUs (AMD EPYC).", "r²SCAN single point with band energies, 2 runs (6 atoms, 100 k-points): 6 s (bands at 27 k-points) and 7 s (bands at 81 k-points) on 4 vCPUs (AMD EPYC).", "r²SCAN+SOC single point with band energies (6 atoms, 64 k-points, bands at 6 k-points): 12 s on 4 vCPUs (Intel Xeon).", "r²SCAN+SOC single point with band energies (6 atoms, 64 k-points, with a search for the band edges over many further k-points): 10 s on 16 vCPUs (Intel Xeon).", "Together these used 5.9 vCPU-minutes."]}}